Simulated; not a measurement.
{"material": "amorphous SiO₂/largely crystalline HfO₂ with an oxide layer of 75% La and 25% Li", "family": "dipole layers between amorphous silica and largely crystalline hafnia", "design": {"dopant": "La", "codopant": "Li", "share": 25}, "added_cations_1e14_per_cm2": {"La": 5.44, "Li": 1.81}, "method": "Learned potentials made this structure. NEP89 quenched the two films, and PET-MAD relaxed them, and then, with every mass set to 25 u, melted the middle of the stack at 5000 K, held it at 3200 K for 4.5 ps, cooled it to 1400 K in 9 ps and then to 100 K, and relaxed it. r²SCAN at 500 eV (PAW, Γ point, dipole correction) then relaxed it for up to 12 steps, towards 0.12 eV/Å. Atoms tagged 0 stayed where the potentials put them, and those tagged 2 moved as one body. The undoped stacks' and crystalline oxides' values were calculated beforehand in the DFT code, with the same PAW files. A threshold shift is the vacuum step of a blank, which is the same stack with a layer of HfO₂, less this stack's.", "check_against_measurements": "This method missed its check: for six elements, differences between mean shifts were 0.32 V off, where 0.25 was allowed and predicting no change gives 0.44. That supports a large change's direction, and not its size. The other quantities are unchecked. No measured shift was compared for Li.", "limits": "There is no silicon channel, gate metal or fixed charge, and the layer was put at the interface by hand. The potentials have no explicit long-range electrostatics. PET-MAD's energies favour large dipoles more than r²SCAN's do, so it probably exaggerates differences between layers. The slab's free faces can set its gap. The melt's height is fixed by an assumed volume for each oxide, which the added thickness mostly repeats.", "note": "This is one small glass. Its step scatters from glass to glass by 0.6 to 1.2 V, depending on the layer, so only the mean of many is a prediction. A state's shares are as the DFT code divides it among the atoms, and another division would give other shares.", "zero_of_the_shifts": "The blank only adds HfO₂ to HfO₂, which should shift nothing, yet its vacuum step lies 0.26 ± 0.05 V from that of the stack with no layer, for an unknown cause. So the zero of these shifts is unsure by about that much, and those from the blank were mostly more negative than the measured ones.", "threshold_shift_of_all_cells_V": {"mean": -0.738, "standard_error": 0.068, "cells": 127, "mean_from_the_stack_with_no_layer": -0.471}, "r2SCAN": {"vacuum_step_hafnia_less_silica_eV": -0.449, "slab_gap_eV": 4.399, "highest_filled_state_shares": {"Si": 0.0, "O": 0.94, "Hf": 0.03, "Li": 0.01, "La": 0.02}, "lowest_empty_state_shares": {"Si": 0.03, "O": 0.26, "Hf": 0.04, "Li": 0.01, "La": 0.66}, "threshold_shift_V": -1.031, "largest_force_left_eV_per_angstrom": 0.097, "dopants": {"La": {"effective_coordination_number": 5.68, "oxygen_bond_angstrom": 2.449, "share_of_its_oxygens_on_Si": 0.44, "share_of_its_oxygens_on_Hf": 0.56}, "Li": {"effective_coordination_number": 3.89, "oxygen_bond_angstrom": 2.022, "share_of_its_oxygens_on_Si": 0.25, "share_of_its_oxygens_on_Hf": 0.62}}, "Si_O_Si_bridges": 43, "oxygens_on_one_Si": 10, "O_O_bonds": 0}, "structure_from_the_learned_potentials": {"cell_angstrom": [10.5, 10.5, 29.0], "elements": "Si O Si O O O O O O Si O O Si O O O Si O O O Si O O O Si O O O O O Si O Si Si Si Si Si Si O O O O O Si Si O O O Si O O Si O Si Si O O Si O Si O O O O Si O O O O O Si O O Hf O O O O O O O O Hf Hf O Hf O O Hf O O O O O O O O O Hf Hf Hf Hf Hf Hf Hf O Hf O O O O O Hf Hf Hf Hf O O O Hf O O O Hf O O O Hf O O O O O Hf Hf O O O O Hf O Hf O O Li La La La La La O Li O O O O O O O O O La", "tags": "001010011000010001111111000001010000111000110110110101100110010001101110211221221112112121212112221212111221111211212211222211222212122112121221111111111111111111", "positions_angstrom": [[4.132, 8.754, 5.939], [2.688, 8.373, 5.238], [10.167, 0.212, 15.167], [7.721, 10.191, 6.301], [8.063, 7.337, 10.004], [3.812, 10.216, 6.547], [1.936, 1.716, 6.058], [3.879, 2.87, 10.228], [4.834, 5.614, 12.137], [5.612, 3.394, 6.651], [0.353, 2.418, 8.148], [10.269, 0.332, 6.654], [8.254, 7.881, 8.475], [8.937, 2.723, 10.312], [8.756, 3.938, 7.91], [3.432, 5.638, 8.358], [9.342, 2.672, 8.741], [1.396, 9.647, 11.527], [9.827, 5.21, 10.651], [5.545, 1.294, 9.594], [2.908, 9.193, 11.134], [6.225, 3.649, 11.017], [10.272, 1.262, 11.852], [1.631, 6.038, 9.991], [0.407, 1.832, 6.609], [3.043, 1.366, 8.327], [9.001, 9.326, 8.458], [4.945, 4.82, 6.228], [0.233, 7.231, 5.559], [2.424, 8.238, 15.846], [9.237, 6.753, 5.998], [3.112, 8.095, 9.936], [8.638, 3.799, 6.283], [2.546, 6.866, 8.983], [3.883, 5.871, 6.803], [1.753, 7.31, 6.085], [0.729, 5.889, 11.292], [9.02, 2.257, 11.862], [3.776, 8.823, 12.436], [9.83, 2.774, 5.782], [2.514, 5.866, 5.907], [5.71, 3.415, 8.256], [2.018, 1.35, 13.063], [5.479, 4.181, 12.421], [7.04, 8.724, 6.081], [9.258, 3.626, 12.77], [9.938, 1.248, 18.587], [8.46, 1.379, 8.263], [5.484, 2.942, 9.774], [8.527, 0.28, 15.039], [4.424, 7.41, 6.827], [8.999, 6.547, 11.078], [5.634, 8.903, 5.277], [8.273, 4.823, 13.341], [0.892, 0.319, 12.551], [9.16, 6.843, 7.62], [8.917, 5.226, 5.57], [3.887, 1.312, 9.69], [10.354, 7.296, 11.609], [3.354, 1.25, 6.759], [6.888, 8.104, 7.603], [8.031, 6.15, 12.339], [7.098, 3.296, 5.986], [4.581, 2.198, 6.247], [8.854, 0.055, 7.413], [0.2, 10.038, 13.795], [7.816, 1.515, 12.668], [1.863, 7.658, 7.704], [6.756, 4.318, 13.509], [6.364, 10.02, 13.502], [7.297, 0.728, 14.04], [8.114, 7.74, 5.335], [9.141, 1.539, 23.708], [3.856, 10.114, 19.62], [10.4, 5.25, 19.649], [6.332, 1.536, 23.758], [9.142, 5.041, 23.706], [3.093, 5.148, 15.278], [1.402, 3.288, 21.947], [3.897, 8.537, 23.709], [2.546, 9.986, 18.038], [10.458, 6.672, 17.499], [9.096, 10.222, 19.587], [10.436, 10.286, 23.335], [3.162, 1.546, 19.954], [3.969, 3.439, 19.557], [3.892, 1.544, 23.704], [7.938, 5.044, 20.119], [7.769, 1.538, 22.235], [4.99, 6.865, 14.523], [3.933, 6.787, 21.749], [7.954, 8.475, 20.121], [9.148, 8.539, 23.709], [5.165, 5.083, 19.962], [5.374, 0.096, 18.349], [3.889, 5.041, 23.71], [6.331, 5.037, 23.76], [3.927, 3.294, 21.749], [6.36, 8.577, 18.117], [5.186, 6.788, 23.335], [1.238, 8.45, 17.441], [2.521, 5.039, 22.233], [9.526, 3.201, 19.656], [9.308, 6.946, 19.534], [3.945, 6.772, 19.642], [6.652, 3.288, 21.946], [10.439, 6.788, 23.331], [5.19, 8.714, 16.534], [10.434, 8.689, 19.209], [8.043, 1.575, 20.108], [0.923, 3.155, 19.067], [9.178, 3.287, 21.752], [8.994, 5.273, 16.654], [6.63, 5.0, 18.545], [7.769, 5.038, 22.235], [1.376, 5.022, 18.25], [9.181, 10.286, 21.751], [1.082, 5.038, 23.756], [0.148, 9.842, 16.448], [3.963, 7.075, 16.169], [1.082, 1.537, 23.762], [6.338, 8.539, 23.761], [6.655, 10.287, 21.943], [5.182, 3.288, 23.333], [5.639, 3.153, 18.314], [0.227, 1.724, 15.364], [6.657, 6.789, 21.948], [5.189, 10.286, 23.333], [1.405, 10.288, 21.947], [3.932, 10.285, 21.752], [5.226, 6.525, 17.898], [9.182, 6.789, 21.749], [7.907, 9.895, 17.961], [2.524, 8.539, 22.235], [2.518, 1.538, 22.236], [3.051, 3.752, 17.783], [2.662, 5.064, 20.064], [1.408, 6.79, 21.941], [2.732, 8.454, 20.174], [10.432, 3.287, 23.335], [0.36, 4.298, 16.562], [7.774, 8.538, 22.236], [1.089, 8.536, 23.758], [2.599, 6.778, 18.015], [3.353, 5.872, 13.39], [4.833, 3.659, 15.76], [7.221, 1.527, 17.475], [5.801, 7.725, 12.783], [4.154, 0.801, 13.689], [1.532, 1.62, 17.461], [9.08, 5.305, 14.645], [4.129, 10.305, 16.78], [3.548, 1.572, 15.758], [7.925, 6.706, 18.007], [5.192, 8.433, 19.709], [3.521, 0.136, 10.678], [8.526, 3.718, 17.979], [1.44, 5.257, 12.57], [4.534, 3.143, 13.239], [6.943, 4.795, 16.462], [6.382, 1.643, 15.047], [1.204, 3.742, 14.378]]}, "structure_after_r2SCAN": {"cell_angstrom": [10.5, 10.5, 29.0], "elements": "Si O Si O O O O O O Si O O Si O O O Si O O O Si O O O Si O O O O O Si O Si Si Si Si Si Si O O O O O Si Si O O O Si O O Si O Si Si O O Si O Si O O O O Si O O O O O Si O O Hf O O O O O O O O Hf Hf O Hf O O Hf O O O O O O O O O Hf Hf Hf Hf Hf Hf Hf O Hf O O O O O Hf Hf Hf Hf O O O Hf O O O Hf O O O Hf O O O O O Hf Hf O O O O Hf O Hf O O Li La La La La La O Li O O O O O O O O O La", "tags": "001010011000010001111111000001010000111000110110110101100110010001101110211221221112112121212112221212111221111211212211222211222212122112121221111111111111111111", "positions_angstrom": [[4.132, 8.754, 5.939], [2.688, 8.373, 5.238], [10.124, -0.091, 14.99], [7.721, 10.191, 6.301], [8.059, 7.299, 9.981], [3.812, 10.216, 6.547], [1.936, 1.716, 6.058], [3.944, 2.788, 10.222], [4.799, 5.349, 11.914], [5.612, 3.394, 6.651], [0.353, 2.418, 8.148], [10.269, 0.332, 6.654], [8.254, 7.881, 8.475], [8.938, 2.684, 10.294], [8.756, 3.938, 7.91], [3.432, 5.638, 8.358], [9.342, 2.672, 8.741], [1.36, 9.503, 11.31], [9.834, 5.138, 10.506], [5.546, 1.185, 9.465], [2.911, 9.12, 11.045], [6.325, 3.41, 10.985], [10.288, 1.143, 11.715], [1.615, 6.137, 10.026], [0.407, 1.832, 6.609], [3.043, 1.366, 8.327], [9.001, 9.326, 8.458], [4.945, 4.82, 6.228], [0.233, 7.231, 5.559], [2.263, 7.819, 15.608], [9.237, 6.753, 5.998], [3.245, 8.075, 9.839], [8.638, 3.799, 6.283], [2.546, 6.866, 8.983], [3.883, 5.871, 6.803], [1.753, 7.31, 6.085], [0.688, 5.793, 11.275], [9.013, 2.105, 11.799], [3.715, 8.726, 12.37], [9.83, 2.774, 5.782], [2.514, 5.866, 5.907], [5.71, 3.415, 8.256], [1.997, 1.083, 12.962], [5.452, 3.951, 12.314], [7.04, 8.724, 6.081], [9.205, 3.458, 12.737], [9.852, 0.898, 18.38], [8.46, 1.379, 8.263], [5.534, 2.821, 9.726], [8.484, 0.001, 14.892], [4.424, 7.41, 6.827], [8.956, 6.414, 11.017], [5.634, 8.903, 5.277], [8.185, 4.651, 13.243], [0.845, 0.12, 12.402], [9.16, 6.843, 7.62], [8.917, 5.226, 5.57], [3.902, 1.247, 9.669], [10.256, 7.132, 11.698], [3.354, 1.25, 6.759], [6.888, 8.104, 7.603], [7.918, 5.905, 12.164], [7.098, 3.296, 5.986], [4.581, 2.198, 6.247], [8.854, 0.055, 7.413], [0.104, 9.778, 13.571], [7.829, 1.282, 12.54], [1.863, 7.658, 7.704], [6.682, 4.121, 13.435], [6.388, 9.736, 13.288], [7.286, 0.447, 13.866], [8.114, 7.74, 5.335], [9.024, 1.178, 23.457], [3.781, 9.744, 19.381], [10.292, 4.889, 19.404], [6.215, 1.176, 23.507], [9.024, 4.681, 23.454], [3.034, 4.819, 15.094], [1.285, 2.927, 21.695], [3.78, 8.177, 23.458], [2.511, 9.615, 17.781], [10.365, 6.358, 17.316], [9.014, 9.856, 19.348], [10.319, 9.925, 23.083], [3.076, 1.182, 19.676], [3.881, 3.08, 19.322], [3.775, 1.183, 23.453], [7.839, 4.711, 19.887], [7.652, 1.178, 21.984], [4.837, 6.587, 14.264], [3.816, 6.426, 21.498], [7.836, 8.124, 19.868], [9.03, 8.179, 23.457], [5.072, 4.73, 19.738], [5.332, -0.271, 18.145], [3.772, 4.681, 23.458], [6.214, 4.676, 23.508], [3.81, 2.934, 21.498], [6.276, 8.239, 17.888], [5.069, 6.427, 23.084], [1.159, 8.089, 17.237], [2.403, 4.678, 21.982], [9.446, 2.833, 19.421], [9.214, 6.601, 19.32], [3.851, 6.413, 19.402], [6.535, 2.928, 21.694], [10.322, 6.427, 23.079], [5.079, 8.385, 16.311], [10.346, 8.341, 19.02], [7.919, 1.211, 19.847], [0.843, 2.81, 18.833], [9.061, 2.926, 21.5], [8.915, 4.972, 16.468], [6.536, 4.655, 18.335], [7.652, 4.678, 21.983], [1.288, 4.673, 18.026], [9.064, 9.926, 21.5], [0.965, 4.678, 23.505], [0.092, 9.504, 16.243], [3.854, 6.752, 15.949], [0.964, 1.176, 23.511], [6.221, 8.179, 23.509], [6.538, 9.926, 21.692], [5.064, 2.928, 23.081], [5.555, 2.798, 18.105], [0.205, 1.403, 15.196], [6.54, 6.429, 21.697], [5.072, 9.926, 23.082], [1.288, 9.928, 21.695], [3.814, 9.924, 21.501], [5.124, 6.156, 17.651], [9.064, 6.429, 21.497], [7.85, 9.524, 17.708], [2.407, 8.179, 21.984], [2.401, 1.178, 21.984], [2.969, 3.406, 17.551], [2.563, 4.706, 19.819], [1.291, 6.429, 21.69], [2.632, 8.095, 19.916], [10.315, 2.926, 23.084], [0.267, 3.999, 16.322], [7.656, 8.178, 21.985], [0.971, 8.176, 23.507], [2.505, 6.427, 17.789], [3.327, 5.545, 13.211], [4.803, 3.351, 15.62], [7.181, 1.184, 17.294], [5.722, 7.474, 12.575], [4.163, 0.538, 13.544], [1.508, 1.249, 17.27], [8.948, 5.257, 14.503], [4.11, 10.022, 16.588], [3.525, 1.251, 15.6], [7.831, 6.359, 17.79], [5.098, 8.059, 19.468], [3.535, 0.08, 10.66], [8.439, 3.363, 17.767], [1.421, 5.052, 12.465], [4.489, 2.911, 13.097], [6.872, 4.446, 16.253], [6.334, 1.342, 14.846], [1.251, 3.447, 14.229]]}, "run_times": ["melt and quench of 2 cells with the learned potential PET-MAD, 64 runs (162 atoms): 2,010 to 5,324 s each on 4 vCPUs (AMD EPYC, Intel Xeon).", "r²SCAN relaxation, 127 runs (162 atoms): 122 to 1,111 s each on 16 vCPUs (AMD EPYC, Intel Xeon).", "HSE06 single point, 4 runs (162 atoms): 418 to 564 s each on 16 vCPUs (AMD EPYC)."]}